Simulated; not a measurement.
{"formula": "Hg3AsS4Cl", "space_group": "P6_3mc", "property": "relaxed structure and ground state", "method": {"name": "r²SCAN", "program": "VASP 6.6.1", "in_general": "The crystal is relaxed with density functional theory in VASP, a plane-wave PAW code, using r²SCAN, a meta-GGA functional, with spin. DFT starts from a learned potential's guess (PET-MAD or PET-OMat) where that lies near the starting structure, and from the starting structure too where the guess goes far. A few collinear magnetic orders are tried wherever a moment survives, and the relaxation keeps the starting symmetry unless such an order lowers it. All this is at 0 K, for perfectly ordered crystals, without zero-point energy, spin–orbit coupling, a Hubbard U or long-range dispersion forces. VASP gives the energies, forces and stresses, and our own optimiser moves the atoms and the cell, with the stress corrected for the finite cutoff."}, "structure": {"cell": {"a": 7.508, "c": 9.263}, "sites": [["Hg", "6c", 0.4967, 0.5033, 0], ["As", "2a", 0, 0, 0.0172], ["S", "2b", "1/3", "2/3", 0.1348], ["S", "6c", 0.1487, 0.8513, 0.3857], ["Cl", "2b", "1/3", "2/3", 0.7117]], "relaxed_in": "r²SCAN", "starting_structure": "a measured one from the Crystallography Open Database", "before_relaxation": {"space_group": "P6_3mc", "cell": {"a": 7.431, "c": 9.003}, "sites": [["Hg", "6c", 0.4959, 0.5041, 0], ["As", "2a", 0, 0, 0.0227], ["S", "2b", "1/3", "2/3", 0.1387], ["S", "6c", 0.1486, 0.8514, 0.3859], ["Cl", "2b", "1/3", "2/3", 0.7193]]}}, "values": {"volume_Å3_per_atom": 25.12, "density_g_per_cm3": 6.17, "formation_energy_eV_per_atom": -0.326, "cohesive_energy_eV_per_atom": 2.24, "band_gap_eV": 1.75, "least_direct_gap_eV": 2.13, "magnetic_order": "none"}, "measured": ["Measured at an unlisted temperature: a = 7.431 Å and c = 9.003 Å (Inorganic Chemistry, 2000; COD 4321633). The relaxed volume is 5.0% larger. In the measured cell, the relaxed fractional coordinates put every atom within 0.06 Å of its measured place."], "notes_on_the_results": {"notes": ["Relaxed Hg₃AsS₄Cl: space group P6_3mc, 18 atoms in the primitive cell, 25.12 Å³ per atom, 6.17 g/cm³", "Neighbours: Hg has 3 S (1 at 2.46 and 2 at 2.54 Å) and 2 Cl at 2.96 and 3.41 Å. As has 3 S at 2.29 Å [AsS₃ trigonal pyramid]. S1 has 3 Hg at 2.46 Å. S2 has 1 As at 2.29 Å and 2 Hg at 2.54 Å. Cl has 6 Hg (3 at 2.96 and 3 at 3.41 Å). The shortest Hg–Hg distance is 3.68 Å and Hg–As 3.76 Å.", "The strongest bonds, judged by their lengths, form layers, and the shortest contact between those is S–S at 3.34 Å.", "Formation energy: −0.326 eV per atom, from solid Hg (space group R-3m), black As (space group Cmce, not its usual form), orthorhombic S₈ (space group Fddd) and Cl₂ molecules.", "Magnetism: no moments survive from a start with parallel spins.", "Band gap (r²SCAN): 1.75 eV, indirect, from K to a point near k = (0, 0, 0.25). The least direct gap is 2.13 eV, at a point near k = (0.03, 0.03, 0). Here k is in the reciprocal axes of the conventional cell."]}, "run_times": {"this_calculation": ["The learned potential PET-MAD, first guess at the structure, which DFT may not use (18 atoms): 10 s on 4 vCPUs (AMD EPYC).", "VASP, r²SCAN single point (18 atoms, 18 k-points, spin-polarised, light settings): 7.8 min on 4 vCPUs (AMD EPYC).", "The learned potential PET-OMat, finite-difference Hessian to precondition DFT's relaxation, 2 runs (18 atoms): 11 to 14 s each on 4 vCPUs (AMD EPYC).", "VASP, r²SCAN relaxation, 2 runs (18 atoms): 6.3 min (18 k-points, 4 steps) and 6.5 min (4×4×4 k-mesh, 3 steps) on 16 vCPUs.", "VASP, r²SCAN single point with band energies, 2 runs (18 atoms, 3×3×3 k-mesh): 2.7 min (bands at 14 k-points) and 8.0 min (bands at 61 k-points) on 16 vCPUs.", "Together these used 6.8 vCPU-hours."]}}